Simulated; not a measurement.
{"formula": "La6ZnSb15", "space_group": "Imm2", "property": "electric field gradients and quadrupole couplings", "method": {"name": "r²SCAN+rVV10", "program": "dft", "known_error": "In our tests on 74 crystals, 83 quadrupole couplings of various elements lay typically 10% from the measured ones, and within 25% four times in five, though small ones can be far off."}, "notes": ["Spin–orbit coupling is left out, which can move the gradients at and beside Sb. In our tests it moved some heavy elements' by next to nothing, and Bi's in Bi₂Se₃ by over half."], "caution": "Some of these results are doubtful; see the notes after them.", "structure": {"cell": {"a": 4.317, "b": 19.57, "c": 15.58}, "sites": [["La", "4d", 0, 0.1327, 0], ["La", "4d", 0, 0.137, 0.2736], ["La", "4d", 0, 0.3261, 0.1325], ["Zn", "2a", 0, 0, 0.8784], ["Sb", "2a", 0, 0, 0.1468], ["Sb", "2b", 0, 0.5, 0.0232], ["Sb", "2b", 0, 0.5, 0.2066], ["Sb", "2b", 0, 0.5, 0.4838], ["Sb", "2b", 0, 0.5, 0.7798], ["Sb", "4d", 0, 0.1075, 0.7749], ["Sb", "4d", 0, 0.108, 0.4849], ["Sb", "4d", 0, 0.296, 0.9205], ["Sb", "4d", 0, 0.2993, 0.6353], ["Sb", "4d", 0, 0.3015, 0.3492]], "relaxed_in": "r²SCAN+rVV10", "starting_structure": "a calculated one from the Alexandria database"}, "values": {"sites": null}, "ground_state": {"method": "r²SCAN+rVV10", "program": "dft", "energy_above_hull_meV_per_atom": 0, "magnetic_order": "none"}, "notes_on_the_results": {"notes": ["The gradients are for atoms at rest. Vzz is the tensor's principal value of largest size, in 10²¹ V/m², and η its asymmetry. C_Q is the size of eQVzz/h, for ¹²¹Sb, which has spin 5/2 and Q = −543 mb (Stone, IAEA, INDC(NDS)-0833, 2021). A site's number counts its element's sites in the structure's order. None is given as a value, since a gradient at Sb didn't settle.", "At Sb1, Vzz = −49.3 along b and η = 0.24, so ¹²¹Sb has C_Q = 647 MHz and its highest NQR line at 192 MHz.", "At Sb2, Vzz = −3.57 along b and η = 0.17, so ¹²¹Sb has C_Q = 46.9 MHz and its highest NQR line at 14.0 MHz.", "At Sb3, Vzz = −9.62 along b and η = 0.50, so ¹²¹Sb has C_Q = 126 MHz and its highest NQR line at 36.3 MHz.", "At Sb4, Vzz = −24.3 along b and η = 0.15, so ¹²¹Sb has C_Q = 319 MHz and its highest NQR line at 95.2 MHz.", "At Sb5, Vzz = −37.1 along b and η = 0.18, so ¹²¹Sb has C_Q = 487 MHz and its highest NQR line at 145 MHz.", "At Sb6, Vzz = −32.8 at 22° to its shortest bond (to Zn) and η = 0.28, so ¹²¹Sb has C_Q = 431 MHz and its highest NQR line at 127 MHz.", "At Sb7, Vzz = −45.3 at 85° to its shortest bond (to Sb) and η = 0.12, so ¹²¹Sb has C_Q = 595 MHz and its highest NQR line at 178 MHz.", "At Sb8, Vzz = −42.5 at 89° to its shortest bond (to Sb) and η = 0.01, so ¹²¹Sb has C_Q = 558 MHz and its highest NQR line at 168 MHz.", "The gradient at Sb9 didn't settle, since its Vzz of about +0.18 changes by 0.13 on a coarser mesh of k-points.", "At Sb10, Vzz = −41.8 at 90° to its shortest bond (to Sb) and η = 0.05, so ¹²¹Sb has C_Q = 549 MHz and its highest NQR line at 165 MHz.", "By Löwdin's projections, Sb1's p orbital along the axis of Vzz holds 1.40 electrons, and the two across it 0.94 each on average; Sb7's p orbital along the axis of Vzz holds 1.43 electrons, and the two across it 0.98 each on average; Sb8's p orbital along the axis of Vzz holds 1.40 electrons, and the two across it 0.99 each on average. These counts move charge from anions to cations, so they compare only between sites with like neighbours, and to about 0.03 electron. In our tests such counts followed large changes of a gradient, but not always those of about 10%.", "Vzz at other sites: La1 +2.55, La2 +2.84, La3 +3.06, Zn −1.57.", "At another element's site that isn't called unsure, a coarser mesh of k-points may change the gradient by up to a quarter, or by 0.04 × 10²¹ V/m² where it is small."]}, "run_times": {"this_property": ["r²SCAN+rVV10 single point with electric field gradients, 2 runs (22 atoms): 30 s (160 k-points) and 2.3 min (320 k-points) on 16 vCPUs.", "r²SCAN+rVV10 single point (22 atoms, 160 k-points): 46 s on 16 vCPUs (AMD EPYC).", "Together these used 58 vCPU-minutes."]}}